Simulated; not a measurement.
{"formula": "Y3AuGa3", "space_group": "C2/m", "property": "plasma frequency and Fermi velocity", "method": {"name": "r²SCAN", "program": "The DFT code and BoltzTraP2 26.3.1", "known_error": "In our tests on 28 metals, its plasma frequencies missed the measured ones by 13% in the median and were mostly too high, most of all in the magnets Fe and FeSn, at 1.7 and 2.6 times the measured."}, "notes": ["BoltzTraP2 interpolated the bands from 507 irreducible k-points. The sums over the Fermi surface are at 300 K, without spin–orbit coupling. The plasma frequency is Drude's, unscreened. All electrons are taken to have one mean free path λ, which isn't calculated. Correlations that make electrons heavier are left out."], "structure": {"cell": {"a": 10.675, "b": 4.394, "c": 14.291, "beta": 110.1}, "sites": [["Y", "4i", 0.0399, 0, 0.3814], ["Y", "4i", 0.1038, 0, 0.9243], ["Y", "4i", 0.2393, 0, 0.2269], ["Au", "4i", 0.2496, 0, 0.6136], ["Ga", "4i", 0.3713, 0, 0.4598], ["Ga", "4i", 0.3909, 0, 0.9251], ["Ga", "4i", 0.4736, 0, 0.7735]], "relaxed_in": "r²SCAN", "starting_structure": "a calculated one from the Alexandria database"}, "values": {"plasma_frequency_eV": 2.36, "rms_fermi_velocity_1e5_m_per_s": 3.59, "resistivity_times_mean_free_path_1e-16_ohm_m2": 34.6, "lowest_plasma_frequency_eV": 1.69, "highest_plasma_frequency_eV": 3.1, "resistivity_times_mean_free_path_along_best_axis_1e-16_ohm_m2": 21.7, "resistivity_times_mean_free_path_along_worst_axis_1e-16_ohm_m2": 59.2}, "ground_state": {"method": "r²SCAN", "program": "dft", "energy_above_hull_meV_per_atom": 14, "magnetic_order": "none"}, "notes_on_the_results": {"notes": ["The plasma frequency is 3.10 eV along b, 2.05 at 9° from the normal to the bc plane and 1.69 at 9° from c, with a root mean square of 2.36. On their own k-mesh, these sums have 0.37 states per eV and atom at the Fermi level.", "The resistivity times λ is 21.7 × 10⁻¹⁶ Ω m² along b, 42.2 at 10° from the normal to the bc plane and 59.2 at 10° from c, with a harmonic mean of 34.6."]}, "run_times": {"this_property": ["r²SCAN single point with band energies, 5 runs (14 atoms, 144 k-points): from 16 s (bands at 82 k-points) to 42 s (bands at 320 k-points) on 16 vCPUs (AMD EPYC), summing to 2.7 min.", "BoltzTraP2, band interpolation and Boltzmann transport, 3 runs (14 atoms, 8 bands): from 3 s (82 irreducible k-points) to 4 s (507 irreducible k-points) on 4 vCPUs, summing to 10 s.", "Together these used 43 vCPU-minutes."]}}